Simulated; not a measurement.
{"formula": "PbCO3", "space_group": "Pnma", "property": "point defect", "of": {"defect": "interstitial Li"}, "method": {"name": "HSE06 supercell at one k-point, with the atoms held where r²SCAN left them after a search in PBEsol, and corrected for its size", "program": "VASP 6.6.1, with our DFT code for the band gap and the permittivities, and pydefect 0.10.1 for the correction"}, "notes": ["Charges from +1 to −1 were calculated, in a supercell of 80 atoms whose images lie 10.5 Å apart. There, at one mean-value k-point, away from Γ, VASP relaxed seven defect structures with PBEsol, and then, with r²SCAN, the best at each charge that the defect held. A relaxation stops, often at its first step in the second functional, once it is predicted to gain under 4 meV more in the first or 8 meV in the second, and that gain is counted. One that runs out of steps may have up to 50 meV left. The size correction (after Kumagai and Oba) uses a static permittivity of 20 to 34 by axis.", "Only its likeliest places were calculated, so a lower one may have been missed. Only the nearest neighbours are listed, so longer bonds may be left out.", "In such a compound of Pb, HSE06's gap may be too wide as well as too narrow, and the levels' depths err with it.", "The remaining notes are on the crystal's structure and ground state.", "The gap in r²SCAN is typically 20 to 30% too narrow, by our tests.", "With spin–orbit coupling a gap in r²SCAN is usually too narrow, so it needn't be nearer the real one than the gap without."], "caution": "Some of these results are doubtful; see the notes after them.", "structure": {"cell": {"a": 6.094, "b": 5.189, "c": 8.529}, "sites": [["Pb", "4c", 0.2459, 0.25, 0.0831], ["C", "4c", 0.0886, 0.25, 0.7397], ["O", "4c", 0.097, 0.25, 0.5888], ["O", "8d", 0.0906, 0.0351, 0.8155]], "relaxed_in": "r²SCAN", "starting_structure": "a calculated one from the Materials Project"}, "values": {"host_band_gap_eV": 4.63, "stable_charges": null, "transition_levels": null}, "ground_state": {"method": "r²SCAN", "program": "our DFT code", "energy_above_hull_meV_per_atom": 0, "magnetic_order": "none"}, "notes_on_the_results": {"notes": ["VASP then ran HSE06 on four of the defect's structures and on the perfect cell, with the atoms held. Those are the states that were stable in r²SCAN or might become so, and the hybrid hasn't tested any other charge. The valence-band top is the perfect cell's highest level, moved by r²SCAN's step from its k-point to the true top, and the gap of 4.6 eV is HSE06's by our DFT code. These values leave out spin–orbit coupling, which narrows the ground state's gap by 0.27 eV.", "The study in r²SCAN has these doubts. A charge more negative than 0 would be unusual for this defect, and isn't counted. By this method an electron also traps itself in the perfect crystal, by perhaps 0.20 eV, so no more than the rest of its depth binds it to the defect. Whether a charge more negative than 0 is stable isn't known, since that turns on an energy that this method can't give. The hybrid ran only on its structures, so a level beside a charge of −1 isn't settled here either.", "As the Fermi level rises through the gap, the defect's charge seems to go from +1 to −1. (+1/−1) isn't settled: at a charge of 0, the study in r²SCAN, with self-interaction taken out, traps its electron, and the hybrid binds it less than that study does, and by under 0.6 eV if at all, on a structure from that study. Whatever that state's energy, the charges +1 and −1 cross 4.20 eV above the valence-band top and 0.43 eV below the conduction-band bottom, so the donor level is at least that deep. The charge of −1 may not be stable at all, since the state at a charge of 0 may lie lower.", "Counting from the valence-band top, the study from r²SCAN's energies, in the same gap, has (+1/0) at 3.85 eV; (0/−1) unsettled at 4.30 eV. That study's energy at a charge of 0 isn't plain r²SCAN's, whose self-interaction tends to spread a carrier. The trapped electron's energy is taken from its orbital, as calculated in the same structure without that carrier. Not all of that study's levels are settled.", "At a charge of +1, it has 3 O at 1.87 to 1.93 Å. At a charge of −1, it has 5 O at 1.97 to 2.18 Å, and one Pb atom has moved 1.0 Å away from it.", "With self-interaction taken out, the study in r²SCAN traps an electron 0.78 eV from the conduction-band bottom, at a charge of 0. Methods can differ by half an eV or more on such a carrier, even on one structure.", "At a charge of −1 the defect has more electrons than its kind usually holds. The extra electrons may be trapped on the host's atoms beside it, and no run shows whether they would be lower if trapped far away.", "These further numbers aren't settled. A state at a charge of 0 isn't counted, since a carrier is bound less than in r²SCAN with its self-interaction taken out. If it is counted, then by HSE06's own states, at +1, 0 and −1, the metastable (+1/0) lies 0.33 eV below the conduction-band bottom.", "The remaining notes are on the crystal's structure and ground state.", "The crystal's relaxation began in space group P2_1/c with 20 atoms in the primitive cell, and ended within 0.03 Å of the higher symmetry of space group Pnma."], "on_the_method": {"known_error": "This sort of defect wasn't checked systematically, but donors' levels deeper than 0.1 eV were 0.3 eV from measured ones on average, and anion vacancies' 0.5 eV."}}, "run_times": {"this_property": ["Our DFT code, r²SCAN single point, 2 runs (20 atoms): 13 s (36 k-points) and 24 s (144 k-points) on 4 vCPUs (AMD EPYC).", "Our DFT code, HSE06 single point with band energies (20 atoms, 24 k-points, bands at 1 k-point): 44 s on 16 vCPUs (AMD EPYC).", "Our DFT code, r²SCAN single point with band energies (20 atoms, 90 k-points, bands at 4 k-points): 19 s on 4 vCPUs (AMD EPYC).", "Our DFT code, r²SCAN DFPT Γ-point phonons, permittivity and Born charges with their ground state (20 atoms, 36 k-points, further k-points of its own for the field's response): 36 s on 16 vCPUs (AMD EPYC).", "pydefect, finite-size charge corrections, 15 runs: 1 to 6 s each on 4 vCPUs (AMD EPYC), summing to 41 s.", "Its runs, timed or not, include those on the perfect crystal, and the semilocal search for the defect's structures."]}}